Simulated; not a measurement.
{"formula": "NpMoO4(OH)2", "space_group": "P-1", "property": "magnetic ordering temperature, exchange couplings and magnons", "method": {"name": "r²SCAN+U (U = 1 eV on Np and 2.7 eV on Mo) fit to collinear orders' energies, with a classical Monte Carlo", "program": "The DFT code and UppASD 6.0.2", "known_error": "On oxides and fluorides with a U it was mostly too low, and came within a quarter of the measured ordering temperature for 7 of 9 in our first test but only 1 of 11 in a second, where it gave 0.1 to 2 times the measured one, and it was far too high for a ferromagnetic iodide."}, "notes": ["The couplings are from the energies of collinear orders, with the relaxed crystal held. 14 runs were made, in cells of up to 20 atoms. The k-meshes have 48 to 80 points.", "The Curie–Weiss temperature is much rougher than an ordering temperature, and can have the wrong sign where couplings compete.", "With a U the couplings and magnons may still be too strong. Classical spins order too low, which can hide that in the temperature.", "The remaining notes are on the crystal's structure and ground state.", "The ground state's moments on neptunium are the spins alone, without the orbital moments that spin–orbit coupling brings. The real moments on neptunium, and their order, may be quite different, or they may vanish.", "The gap in r²SCAN+U may be too narrow, but a U on Mo or W can also open a gap in a crystal that is really a metal.", "r²SCAN+U can choose the wrong magnetic order, or give one to a crystal that really has none."], "caution": "Some of these results are doubtful; see the notes after them.", "values": {"curie_temperature_K": null}, "structure": {"cell": {"a": 4.866, "b": 5.358, "c": 5.685, "alpha": 63.55, "beta": 65.24, "gamma": 62.2}, "sites": [["Np", "1a", 0, 0, 0], ["Mo", "1h", 0.5, 0.5, 0.5], ["O", "2i", 0.1378, 0.4139, 0.7361], ["O", "2i", 0.2357, 0.8781, 0.2577], ["O", "2i", 0.45, 0.7339, 0.7315], ["H", "2i", 0.3403, 0.2947, 0.2623]], "relaxed_in": "r²SCAN+U (U = 1 eV on Np and 2.7 eV on Mo)", "starting_structure": "a calculated one from the Alexandria database"}, "ground_state": {"method": "r²SCAN+U", "program": "dft", "energy_above_hull_meV_per_atom": 91, "magnetic_order": "ferromagnetic"}, "notes_on_the_results": {"notes": ["Because of the f moments of Np, none of the figures below is given as a value.", "They are fitted to E = −Σ J e·e over pairs of unit vectors, so a positive J favours parallel spins. There are 7 couplings, out to 5.3 Å, which take in those of longer bonds. Of the couplings, 2 are too small to tell from none, and taken as none. The fit misses the energies by 0.06 meV per spin, where those energies span 40 meV per spin. The spins are Np 2.0 and Mo 1.0 μB, by the orders' net moments. Spin–orbit coupling is left out, and the functional describes the f moments of Np badly, so what follows may be far from the truth.", "The chief couplings in meV, each with the first atom's number of such neighbours: Np–Mo +15.6 (2 at 3.76 Å), +3.2 (2 at 3.83 Å), +1.1 (2 at 4.01 Å); Np–Np +0.6 (2 at 4.87 Å); Mo–Mo +0.46 (2 at 4.87 Å).", "All of one atom's couplings add up to: Np +41.1, Mo +40.8 meV.", "In the model this order is stable against every small turn, so no spiral, canting or other order lies lower.", "In a classical Monte Carlo (UppASD) it orders at 86 K, against 158 K in mean field. The Curie–Weiss temperature is +128 K for these classical spins.", "Magnons, by UppASD's linear spin-wave theory without anisotropy: their band is 120 meV wide, and the stiffness D of ħω = Dq² is 80 meV Å², the geometric mean of three principal values that run from 24 to 300. That is an exchange stiffness A of 0.85 pJ/m.", "With the same couplings, quantum spins that all had one S would have mean-field and Curie–Weiss temperatures (S + 1)/S times as large as these classical ones. But the model's moments differ in size, and if the real spins do too, no such factor holds."]}, "run_times": {"this_property": ["r²SCAN+U single point, 12 runs (20 atoms, 48 k-points, spin-polarised): 20 to 52 s each on 16 vCPUs (Intel Xeon), summing to 6.9 min.", "r²SCAN+U single point, 2 runs (10 atoms, 80 k-points, spin-polarised): 18 to 21 s each on 4 vCPUs (AMD EPYC).", "UppASD, classical Heisenberg Monte Carlo temperature scan with the model's ground state and spin waves (2 spins and 8 couplings per cell, supercells of some thousands of spins): 17 s on 16 vCPUs (Intel Xeon).", "Together these used 2.0 vCPU-hours."]}}